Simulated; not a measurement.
{"material": "NaPd3H2", "space_group": "Cmmm (65)", "method": "Plane-wave PAW DFT in our DFT code, on a perfect, fully ordered crystal, which may really be disordered, or stable only at another pressure or temperature. The main method, r²SCAN, relaxed it at 0 K within its space group, and searched its primitive cell for a lower electronic or magnetic state. Its Fermi surface is in r²SCAN, PBEsol, LAK (the meta-GGA of Lebeda, Aschebrock and Kümmel), HSE06 and r²SCAN with spin–orbit coupling, all from that structure and any moments, with no further search. Spin–orbit coupling is left out unless it's named. The interpolated bands were cut into sheets at a row of energies, for a thermal mean at 295 K, and Chambers's formula was summed over the electrons' semiclassical orbits on them, without magnetic breakdown. Except in any section on phonons, the scattering isn't calculated. Every state is assumed to have either the same mean free path λ or the same relaxation time, whose size then cancels from the weak-field Hall coefficient.", "definitions": "The Hall tensor R is that of E = (R B) × J, and is negative for electrons. Its mean is a third of its trace. The Hall density is 1/|eR|, from that mean, and counts the carriers only for a single round pocket. ρλ is the resistivity times an equal path, and its mean is that of the mean conductivity. The Hall mobility is the size of the mean R over the mean resistivity, so in an anisotropic metal it mixes directions. It's left out where the anisotropy is extreme, or puts it above the mobility for every choice of axes. The ballistic conductance is per area of the named plane. x lies along a, y in the plane of a and b, and z at right angles to both.", "tests": "Our tests, as shares of a Hall tensor's largest component (or of 0.5e-10 m³/C, if that is more), for assumed scattering: in the main method, finer meshes and sheets moved about 4,000 metals' tensors at 0 K by a median 0.3%, about one in 100 by over 10%, and the worst by 56%. Our own sum over the triangles stands in for the orbits where the usual sheets failed, where ρλ differs over tenfold between directions, or where the tensors at 0 and 295 K lie very far apart. In PBEsol, VASP with BoltzTraP2 repeated 131 cells of up to 8 atoms within a median 2.5% for equal paths and 5% for equal times, though a tenth were over about 20% off, and the worst 73%. The finer settings moved the mean transverse magnetoresistance at 100 T nm by a median 0.3% of itself and up to 20%, where it's over 0.001%. HSE06's k-mesh is twice as coarse as the others', and neither it nor the phonons' meshes were tested.", "lab_check": "Our Hall coefficients missed their lab check, which was fixed beforehand for equal paths. In 15 nonmagnetic compounds at room temperature, two of them silicides and none an aluminide, the main method's differed from the measured ones by a median 59%, with one sign wrong, and 5 of 14 elements' signs were wrong too. For equal times the compounds' differed by 57%, with no sign wrong. With the phonons' own scattering they differed by 39%, with no sign wrong, in the 14 that gave a value. Most of the measurements are of films or were read off figures, and three doubtful ones were left out. Other studies of three of our worst misses, which we looked for only afterwards, differ from those used by up to tenfold and lie nearer to ours, so these figures may overstate our errors up to twofold.", "doubts": ["Some of these results are doubtful; see the notes after them."], "with_the_phonons'_scattering": "Its phonons weren't calculated, so its stability is unchecked too.", "Hall_coefficient_at_295_K_for_assumed_scattering_1e-10_m3_C": {"r²SCAN": {"equal_mean_free_paths": {"field along a": 0.179, "field along b": 0.352, "field along c": 0.179, "mean": 0.237}, "equal_relaxation_times": {"field along a": -2.24, "field along b": -2.13, "field along c": -0.667, "mean": -1.68}}, "PBEsol": {"equal_mean_free_paths": {"field along a": 0.195, "field along b": 0.722, "field along c": 0.675, "mean": 0.531}, "equal_relaxation_times": {"field along a": -2.28, "field along b": -2.29, "field along c": -0.382, "mean": -1.65}}, "LAK": {"equal_mean_free_paths": {"field along a": 0.123, "field along b": 0.483, "field along c": -0.373, "mean": 0.078}, "equal_relaxation_times": {"field along a": -2.15, "field along b": -1.75, "field along c": -0.988, "mean": -1.63}}, "HSE06": {"equal_mean_free_paths": {"field along a": 0.063, "field along b": 0.585, "field along c": -0.598, "mean": 0.016}, "equal_relaxation_times": {"field along a": -1.65, "field along b": -1.39, "field along c": -0.617, "mean": -1.22}}, "r²SCAN with spin–orbit coupling": {"equal_mean_free_paths": {"field along a": 0.167, "field along b": 0.363, "field along c": 0.252, "mean": 0.261}, "equal_relaxation_times": {"field along a": -1.93, "field along b": -1.31, "field along c": -0.61, "mean": -1.28}}}, "its_mean_for_equal_paths": {"sign": "It's within 0.05e-10 m³/C of zero in at least one method, so its sign is unsure.", "range_across_methods_1e-10_m3_C": 0.515, "as_percent_of_their_mean_size": 230.0, "equal_times_give_the_opposite_sign_in": ["r²SCAN", "PBEsol", "LAK", "r²SCAN with spin–orbit coupling"]}, "by_band_in_r²SCAN_for_equal_paths": {"about": "The bands near the Fermi level, upwards in energy, but for those with next to no part. Two that a screw axis sticks together on a face of the zone count as one.", "bands": [{"percent_of_the_conductivity": 0.0, "part_of_the_mean_Hall_coefficient_1e-10_m3_C": 0.009}, {"percent_of_the_conductivity": 29.5, "part_of_the_mean_Hall_coefficient_1e-10_m3_C": 1.15}, {"percent_of_the_conductivity": 50.4, "part_of_the_mean_Hall_coefficient_1e-10_m3_C": 0.501}, {"percent_of_the_conductivity": 20.1, "part_of_the_mean_Hall_coefficient_1e-10_m3_C": -1.43}]}, "magnetoresistance": {"about": "The rise of the resistivity in a field, in % and to no finer than 0.001, for equal paths. It depends only on the field times the path. A mean is over fields and currents along x, y and z. These values have no lab check. In r²SCAN and LAK the program warned that the magnetoresistance hadn't converged for some directions of the field.", "transverse_mean": {"r²SCAN": {"100 T nm": 0.65, "1000 T nm": 24.0}, "PBEsol": {"100 T nm": 0.72, "1000 T nm": 24.0}, "LAK": {"100 T nm": 0.61, "1000 T nm": 24.0}, "HSE06": {"100 T nm": 0.58, "1000 T nm": 24.0}, "r²SCAN with spin–orbit coupling": {"100 T nm": 0.57, "1000 T nm": 24.0}}, "longitudinal_mean": {"r²SCAN": {"100 T nm": 0.35, "1000 T nm": 9.8}, "PBEsol": {"100 T nm": 0.41, "1000 T nm": 10.0}, "LAK": {"100 T nm": 0.3, "1000 T nm": 9.2}, "HSE06": {"100 T nm": 0.28, "1000 T nm": 8.9}, "r²SCAN with spin–orbit coupling": {"100 T nm": 0.29, "1000 T nm": 9.6}}, "in_r²SCAN_at_100_T_nm": {"field along x": {"current along x": 0.64, "current along y": 0.69, "current along z": 0.34}, "field along y": {"current along x": 1.8, "current along y": 0.39, "current along z": 0.39}, "field along z": {"current along x": 0.27, "current along y": 0.41, "current along z": 0.041}}}, "Fermi_surface": {"r²SCAN": {"rho_lambda_1e-16_ohm_m2": {"along a": 23.8, "along b": 18.5, "along c": 10.4, "mean": 15.6}, "mean_speed_1e5_m_s": 6.44, "ballistic_conductance_1e15_S_m2": {"(001)": 0.625, "(100)": 0.371, "(010)": 0.446, "(110)": 0.375, "(101)": 0.586, "(011)": 0.604, "(111)": 0.571}}, "PBEsol": {"rho_lambda_1e-16_ohm_m2": {"along a": 22.9, "along b": 16.2, "along c": 10.1, "mean": 14.7}, "mean_speed_1e5_m_s": 6.04, "ballistic_conductance_1e15_S_m2": {"(001)": 0.652, "(100)": 0.39, "(010)": 0.493, "(110)": 0.399, "(101)": 0.612, "(011)": 0.63, "(111)": 0.597}}, "LAK": {"rho_lambda_1e-16_ohm_m2": {"along a": 24.0, "along b": 20.5, "along c": 10.5, "mean": 16.2}, "mean_speed_1e5_m_s": 6.57, "ballistic_conductance_1e15_S_m2": {"(001)": 0.612, "(100)": 0.364, "(010)": 0.411, "(110)": 0.364, "(101)": 0.573, "(011)": 0.59, "(111)": 0.557}}, "HSE06": {"rho_lambda_1e-16_ohm_m2": {"along a": 24.2, "along b": 22.0, "along c": 10.6, "mean": 16.6}, "mean_speed_1e5_m_s": 7.92, "ballistic_conductance_1e15_S_m2": {"(001)": 0.605, "(100)": 0.36, "(010)": 0.392, "(110)": 0.355, "(101)": 0.564, "(011)": 0.583, "(111)": 0.549}}, "r²SCAN with spin–orbit coupling": {"rho_lambda_1e-16_ohm_m2": {"along a": 24.5, "along b": 18.6, "along c": 10.4, "mean": 15.7}, "mean_speed_1e5_m_s": 6.3, "ballistic_conductance_1e15_S_m2": {"(001)": 0.626, "(100)": 0.362, "(010)": 0.443, "(110)": 0.37, "(101)": 0.584, "(011)": 0.604, "(111)": 0.569}}}, "at_0_K": {"Hall_coefficient_1e-10_m3_C": {"r²SCAN": {"equal_mean_free_paths": {"field along a": 0.169, "field along b": 0.323, "field along c": 0.022, "mean": 0.171}, "equal_relaxation_times": {"field along a": -2.23, "field along b": -2.17, "field along c": -0.7, "mean": -1.7}}}, "largest_change_of_a_component_with_finer_meshes_and_sheets_in_r²SCAN": {"equal_mean_free_paths": {"1e-10_m3_C": 0.003, "percent_of_the_largest_component": 0.9}, "equal_relaxation_times": {"1e-10_m3_C": 0.004, "percent_of_the_largest_component": 0.2}}}, "copper_calculated_likewise": {"Hall_coefficient_at_295_K_1e-10_m3_C": {"with_the_phonons'_scattering": {"r²SCAN": -0.399, "PBEsol": -0.389, "RPBE": -0.477}, "equal_mean_free_paths": {"r²SCAN": -0.357, "PBEsol": -0.358, "LAK": -0.35, "HSE06": -0.375}, "equal_relaxation_times": {"r²SCAN": -0.452, "PBEsol": -0.453, "LAK": -0.444, "HSE06": -0.472}}, "transverse_magnetoresistance_at_100_T_nm_percent": {"r²SCAN": 0.027, "PBEsol": 0.027, "LAK": 0.027, "HSE06": 0.028}}, "structure_in_r²SCAN": {"conventional_cell": {"lengths_A": [5.6485, 8.5895, 2.8179], "angles_deg": [90.0, 90.0, 90.0]}, "primitive_vectors_A": [[2.8243, -4.2947, 0.0], [2.8243, 4.2947, 0.0], [0.0, 0.0, 2.8179]], "fractional_sites": [["Na", 0.0, 0.0, 0.0], ["Pd", 0.5, 0.5, 0.0], ["Pd", 0.0, 0.5, 0.5], ["Pd", 0.5, 0.0, 0.5], ["H", 0.7149, 0.2851, 0.0], ["H", 0.2851, 0.7149, 0.0]]}, "notes_on_the_results": {"doubts": ["The mean Hall coefficient's sign depends on the scattering: r²SCAN's for equal paths is the opposite of that for equal times, and so may be wrong.", "In r²SCAN its bands' parts of the mean Hall coefficient for equal paths nearly cancel, so unequal scattering could change even its sign.", "In r²SCAN its ρλ differs 2.3-fold between directions, so a polycrystal's Hall coefficient can lie far from this mean."]}, "run_times": ["r²SCAN relaxation of the crystal, with a search for lower electronic states, in our DFT code (6 atoms): 163 s on 32 vCPUs (AMD EPYC 9755).", "r²SCAN Fermi sheets at 295 K, with their orbits in a magnetic field, in our DFT code (6 atoms): 538 s on 16 vCPUs (Intel Xeon).", "r²SCAN Fermi sheets at 0 K, with their orbits in a magnetic field, in our DFT code, 2 runs (6 atoms): 27 to 77 s each on 16 vCPUs (AMD EPYC, Intel Xeon).", "PBEsol Fermi sheets at 295 K, with their orbits in a magnetic field, in our DFT code (6 atoms): 463 s on 16 vCPUs (Intel Xeon).", "LAK Fermi sheets at 295 K, with their orbits in a magnetic field, in our DFT code (6 atoms): 212 s on 16 vCPUs (Intel Xeon).", "HSE06 Fermi sheets at 295 K, with their orbits in a magnetic field, in our DFT code (6 atoms): 266 s on 16 vCPUs (AMD EPYC 9755).", "r²SCAN with spin–orbit coupling Fermi sheets at 295 K, with their orbits in a magnetic field, in our DFT code (6 atoms): 147 s on 16 vCPUs (AMD EPYC 9755)."]}